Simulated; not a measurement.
{"formula": "CaAu4Sb", "space_group": "F-43m", "property": "orbital make-up of the electronic states", "method": {"name": "r²SCAN, with Löwdin's projections of the states", "program": "our DFT code", "known_error": "In our tests on 61 crystals, our DFT code and VASP agreed within 0.05 eV on a centre and 1 point on a share nine times in ten, but another choice of orbitals often changes a share by 10 to 60% of itself, and typically moves a centre by 0.1 eV, or by 0.3 for an early metal's d and 0.7 for a metal's p."}, "notes": ["Our DFT code projects the states on free atoms' orbitals, made orthogonal by Löwdin's method, and our own script averages over energy, so counts and shares are approximate.", "A shell's centre is the mean energy of the middle 80% of its filled states, over all its element's atoms, and its marks are the means around their 10% and 90% points. Its count includes its share of the bonds, so a formally empty shell has one too.", "Energies are from the Fermi level, and states are counted down to −12 eV, or −17 for Sb 5s and Sb 5p. A shell may have gaps between its marks, so its centre is a mean and needn't be a level. Weight in a distant band can pull a mark far out, and the centre too.", "Densities of states are of both spins, and are converged to about 5%, except beside narrow peaks and in dips. Those at the Fermi level are averaged over about 0.1 eV, so beside a steep edge they take in its tail.", "The empty d shell of Ca is projected on for the shares, and not for the counts.", "The d shell of Ca is wide enough to take in part of the neighbours' states, so its weight at the Fermi level can be too high.", "These states are calculated without spin–orbit coupling, which would split Au 5d and Sb 5p."], "caution": "Some of these results are doubtful; see the notes after them.", "values": {"filled_shells": {"Au 5d": {"electrons_per_atom": 9.8, "centre_eV": -4.44, "lower_mark_eV": -6.1, "upper_mark_eV": -2.7}, "Sb 5s": {"electrons_per_atom": 1.9, "centre_eV": -9.01, "lower_mark_eV": -10.3, "upper_mark_eV": -3.3}, "Sb 5p": {"electrons_per_atom": 3.9, "centre_eV": -2.76, "lower_mark_eV": -6.0, "upper_mark_eV": -0.5}}, "states_at_the_fermi_level_per_eV_per_atom": 0.4, "mean_states_per_eV_per_atom_in_ranges_from_the_fermi_level": {"−1.5 to 0 eV": 0.47, "−0.3 to 0 eV": 0.4, "0 to 0.3 eV": 0.34, "0 to 1.5 eV": 0.3}, "shares_at_the_fermi_level_percent": {"Sb 5p": 34, "Au 5d": 13, "Ca 3d": 8, "Sb 5s": 4, "the rest": 42}, "states_at_the_fermi_level_per_eV_per_atom_of_its_element": {"Ca 3d": 0.19, "Au 5d": 0.077, "Sb 5s": 0.092, "Sb 5p": 0.81}}, "structure": {"cell": {"a": 7.943}, "sites": [["Ca", "4a", 0, 0, 0], ["Au", "16e", 0.6253, 0.6253, 0.6253], ["Sb", "4c", 0.25, 0.25, 0.25]], "relaxed_in": "r²SCAN", "starting_structure": "a calculated one from the Alexandria database"}, "ground_state": {"method": "r²SCAN", "program": "our DFT code", "energy_above_hull_meV_per_atom": 64, "magnetic_order": "none"}, "notes_on_the_results": {"notes": ["Within 1.5 eV of the Fermi level the density of states, per eV and atom and averaged over about 0.1 eV, is highest (0.88) at −0.95 eV. It stays above half of that from −1.38 to −0.78 eV. Within 1.5 eV of the Fermi level it is lowest (0.008) at +0.75 eV.", "The rest of the states lies in shells that aren't named, such as most elements' outer s, or in no orbital, as between the atoms. At the Fermi level it is so large that the named shells are a poor description. Most metals' empty p shells aren't projected on, so their neighbours' counts and shares take in part of that weight."]}, "run_times": {"this_property": ["Our DFT code, r²SCAN single point with density of states, 2 runs (6 atoms, 8×8×8 k-mesh, 14×14×14 k-mesh for the density of states): 29 to 30 s each on 4 vCPUs (AMD EPYC).", "Of these, the runs added for the analysis of the shells (methods run: r²SCAN) used 1.9 vCPU-minutes.", "Of these, the runs added for the analysis of the Fermi level (methods run: r²SCAN) used 2.0 vCPU-minutes.", "A calculation may also rest on runs that weren't added for it."]}}